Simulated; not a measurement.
{"what": "Modifying a surface, as before an etch: N replaced by 3 Br, on bare β-Si₃N₄(10-10)", "coverage": "3 exchanges in the cell, which is 2.3 per nm², or 1/2 for each (1×1) cell of the unreconstructed face", "series": "The coverage changes, through 1, 2, 3, 4 and 6 in the cell.", "method": "Plane-wave PAW DFT in our DFT code, with a smooth cutoff centred on 570 eV, a Γ-centred 2×2 mesh, a dipole correction, and Gaussian smearing of 0.02 eV, extrapolated to zero. Slabs and gases were relaxed in r²SCAN+rVV10. RPBE, rev-vdW-DF2 and HSE06 are single points on the r²SCAN+rVV10 structures and lattice, and of those only rev-vdW-DF2 has dispersion. The cell keeps the untreated lattice, so a modified layer can be strained. Energies have no zero-point, thermal or spin–orbit terms, and none is a barrier. Each slab's energy had a search for lower electronic states, spin-polarised ones included (a lighter one in HSE06). Each gas is the lowest of a few shapes, in each functional's own lowest spin, which needn't be the measured ground state.", "starting_surface": "H₁₂N₄₈Si₃₆, over 132.4 Å². The slab was cut from the bulk crystal, with six planes of Si. Its lowest layers are held at the bulk's places, and their cut bonds are capped with H. Its top was annealed with the learned potential PET-MAD-S 1.6, and r²SCAN+rVV10 then chose among several forms. This is the cleaved face, on which half of the threefold Si atoms have sunk towards a fourth N. It has states in the gap.", "search": "Basin hopping with short anneals, on the learned potentials PET-MAD-XS and PET-MAD-S (1.6), which have no spin, tried 11,803 structures, with the added atoms on the surface, in its bonds and beneath it. From the lowest, 400 more were tried on another learned potential. The lowest structures at a neighbouring coverage (after a further search) and with other added elements were also tried here, first on a learned potential. The surface's own atoms could move, but none was added or lost beyond the exchange, which fixes only the net composition. A structure didn't count if a molecule had come off, if two like added atoms had bonded, if one lay among the held atoms, or if it stood over 6 Å above the starting top. DFT calculated 15 of them and relaxed 2, with PET-MAD-S choosing the optimiser's steps. The lowest in this cell needn't be the real surface's form, nor one that it can reach.", "known_errors": "This surface's values haven't been checked against measurements. On elemental metals, r²SCAN+rVV10 overbound 14 measured adatoms by a mean 12% of their bonds (0.41 eV), and RPBE erred by 5%. Against nine measured enthalpies of reactions among main-group gases, the bare electronic energies were off by a mean 2% (0.16 eV) in r²SCAN+rVV10, 8% in RPBE, 5% in rev-vdW-DF2 and 2% in HSE06. Against four of tungsten's fluorides, which also lack spin–orbit coupling, r²SCAN+rVV10 overbound by a mean 7% (0.9 eV). Removal energies haven't been checked against measurements, and aren't etch rates. They can jump by several eV between coverages, with how well the hole heals. Of about 1,600 whose remaining atoms another calculation also reached, a fifth were over 10% lower with the rest in its lowest known form. RPBE's removal energies can be far below the others'. In one test each on Si, TiN and HfO₂, relaxing the slabs in RPBE at its own volume raised them by 1, 5 and 19% (up to 0.65 eV), which closed under a fifth of that difference. A second search, twice as hard and from another seed, ended over 0.05 eV a cell above or below the first in 3 of 78 plain overlayers, and in 33 of 76 rebuilt layers. Those 33 differed by a median 3% of the mean reaction energy (0.04 eV), and four by over 10%. On the same structures and one k-point, VASP differed from our DFT code by a mean 0.7% in both 173 reaction energies (0.01 eV) and 100 removal energies (0.03 eV). Lower structures can still have been missed. A rebuilt layer's shift of levels depends on the structure that its search ended in, which all the methods share. In 76 such layers a second search moved it by a mean 22% (0.24 eV) in r²SCAN+rVV10, and by up to 2 eV, with a change of sign. It moved 78 plain overlayers' shifts by a mean 4%, and seven of those by 0.05 to 0.5 eV.", "lowest_structure_in_r²SCAN+rVV10": "Back bonds broken in the cell, besides those of the atoms that were exchanged: 6. Added atoms that lie beneath a neighbour: 0. Atoms other than H, N, O, S and halogens that lie over 1.2 Å from the starting places that they best match: 2 Si (up to 2.8 Å). New bonds among the surface's own atoms: 5 Si–N.", "reaction_energies_eV (negative is downhill)": [{"reaction": "N(surface) + 3 HBr(g) → 3 Br(surface) + NH₃(g)", "mean_from_the_starting_surface": {"r²SCAN+rVV10": -4.86, "RPBE": -3.61, "rev-vdW-DF2": -4.54, "HSE06": -4.38}, "methods_on_its_sign": "they agree", "mean_from_2_to_3_in_the_cell": {"r²SCAN+rVV10": -3.57, "RPBE": -1.38, "rev-vdW-DF2": -3.14, "HSE06": -2.81}}, {"reaction": "N(surface) + 3/2 Br₂(g) → 3 Br(surface) + 1/2 N₂(g)", "mean_from_the_starting_surface": {"r²SCAN+rVV10": -5.44, "RPBE": -4.23, "rev-vdW-DF2": -5.02, "HSE06": -4.9}, "methods_on_its_sign": "they agree"}], "taking_off_an_atom": {"about": "The energy to take one atom of the surface into the gas, alone or with ligands from within 5 Å. PET-MAD-S ranked up to 12 unlike atoms that have enough within that reach, mostly with only their own and the nearest others, and DFT relaxed what the easiest of those left behind. That had no further search, so each value is an upper bound on its reaction's energy in this cell. A lone atom was taken from a modified site. Bonds and moves are net changes, since a like atom can drop into the hole. Only these products were tried.", "from_this_surface": [{"leaves_as": "SiBr₄(g)", "its_unpaired_electrons_in_r²SCAN+rVV10": 0, "energy_eV": {"r²SCAN+rVV10": 6.97, "RPBE": 3.49, "rev-vdW-DF2": 6.3, "HSE06": 5.83}, "methods_on_the_sign": "they agree", "bonds_cut": {"Si–N": 3, "Si–Br": 3}, "its_ligands": "It had 1 of its 4 ligands, and took 3 from other atoms.", "atoms_tried": 12, "largest_move_of_the_rest_Å": 0.58}]}, "the_modified_layer": {"about": "All in r²SCAN+rVV10, as means over each group. For the surface's own atoms, two numbers are the values before and after the modification. Bonds are judged by distance. A back bond joins two of the starting surface's atoms, other than H and terminal groups, and counts as broken once it's 25% longer or another atom has gone into it. ICOHP (more negative for a stronger covalent bond, and not a bond energy) and the bond order ICOBI come from our DFT code's own, still provisional projection, and compare only between bonds of the same elements. Bader's charges are left out where their basins are in doubt. Löwdin's depend on the projection, and show only trends.", "added_atoms": [{"atoms": "8 Br, bonded to 1 Si", "height_over_those_Å": 2.05, "Bader_charge_e": -0.71, "Löwdin_charge_e": -0.15, "Br–Si": {"length_Å": 2.207, "range_Å": [2.16, 2.23], "ICOHP_eV": -6.96, "ICOBI": 0.91}}, {"atoms": "1 Br, bonded to 2 Si", "height_over_those_Å": 1.56, "Bader_charge_e": -0.69, "Löwdin_charge_e": 0.06, "Br–Si": {"length_Å": 2.383, "range_Å": [2.32, 2.44], "ICOHP_eV": -4.53, "ICOBI": 0.59}}], "lowest_and_highest_added_atom_over_the_starting_top_Å": [0.58, 2.99], "mean_distance_to_the_nearest_like_added_atom_Å": {"Br": 3.5}, "the_surface's_atoms": [{"atoms": "10 Si, bonded to 1 Br of the added atoms", "rise_Å": 0.44, "Bader_charge_e": [3.14, 3.1], "change_of_Löwdin_charge_e": -0.14, "back_bonds_an_atom": {"before": 3.7, "kept": 2.7, "broken": 0.6, "lost_in_the_exchange": 0.4, "new": {"N": 0.3}}, "kept_back_bonds": {"to": "N", "length_Å": [1.723, 1.719], "ICOHP_eV": [-8.25, -8.07], "ICOBI": [0.83, 0.809]}}], "broken_back_bonds_in_the_cell": 6}, "levels_eV": {"about": "The edges are the highest filled and lowest empty levels on the mesh, from the vacuum over the top face. The whole slab's are often states of its untreated back, so the upper half's take only levels with a third or more of their weight above about the starting slab's middle, and can jump by 1 eV or more as a level crosses that share. They are a thin slab's, which may be surface states, and aren't the bulk's ionisation energy or electron affinity.", "edges": {"r²SCAN+rVV10": {"before": {"whole_slab": [-5.14, -3.24], "upper_half": [-5.14, -3.24]}, "after": {"whole_slab": [-5.45, -2.43], "upper_half": [-5.45, -2.43]}}, "HSE06": {"before": {"whole_slab": [-5.7, -2.94], "upper_half": [-5.7, -2.94]}, "after": {"whole_slab": [-6.0, -2.16], "upper_half": [-6.0, -2.16]}}}, "rise_of_the_vacuum_level_over_the_held_atoms'_potential": {"r²SCAN+rVV10": -0.02, "RPBE": -0.01, "rev-vdW-DF2": -0.1, "HSE06": -0.03}}, "other_structures": {"others_that_r²SCAN+rVV10_relaxed_to_within_0.01_to_0.2_eV_a_cell": 0}, "structure": {"about": "Relaxed in r²SCAN+rVV10, in Cartesian Å, and without its 36 deepest atoms.", "cell": [[11.558, 0.0, 0.0], [-1.572, 11.451, 0.0], [0.0, 0.0, 26.0]], "added": ["Br 2.99 1.77 11.37", "Br -0.41 9.54 11.08", "Br 5.30 5.28 10.98", "Br 7.80 3.03 10.97", "Br 10.82 1.41 10.76", "Br 3.11 7.90 10.75", "Br -0.43 5.02 9.16", "Br 6.88 8.73 9.14", "Br 4.35 10.67 8.96"], "others": ["Si 2.68 1.50 9.24", "Si -0.26 9.83 8.89", "Si 7.75 3.38 8.79", "Si 5.53 5.22 8.78", "Si 9.97 1.54 8.74", "Si 3.39 7.06 8.73", "N 0.66 11.28 8.66", "N 1.83 2.83 8.41", "N 9.08 6.98 8.32", "N 2.25 5.86 8.28", "N 7.14 4.89 8.28", "N 8.89 0.26 8.28", "N 4.43 4.02 8.23", "N 4.06 1.35 8.23", "N 9.28 2.99 8.17", "N 4.95 6.70 8.17", "N 6.69 2.17 8.17", "N 9.74 9.80 8.13", "N 0.10 8.26 8.12", "Si 2.75 4.27 7.78", "Si 7.39 0.70 7.68", "N 2.67 8.20 7.67", "Si 5.08 2.54 7.66", "N 11.16 0.98 7.65", "Si 9.97 8.13 7.64", "Si 1.26 7.16 7.51", "Si 8.69 10.92 7.44", "Si 8.18 6.03 7.37", "Si 5.95 7.83 7.34", "Si 10.30 4.10 7.31", "Si 3.16 0.27 7.26", "Si 0.85 2.04 7.19", "Si 3.54 9.50 7.14", "N 4.98 8.94 6.38", "N 7.05 6.96 6.36", "N -0.04 3.29 6.36", "N 9.25 5.05 6.35", "N 2.63 10.71 6.35", "N 2.05 1.17 6.29", "N 2.82 4.35 5.99", "N 0.76 6.43 5.99", "N 7.21 0.54 5.98", "N 7.97 10.25 5.97", "N 5.06 2.49 5.93", "N 10.02 8.19 5.89", "Si 6.14 1.52 5.00", "Si 6.75 11.06 5.00", "Si 3.95 3.42 5.00", "Si 8.94 9.15 5.00", "Si -0.43 7.24 5.00", "Si 1.76 5.33 5.00", "Si 2.61 10.73 4.63", "Si 4.80 8.82 4.63", "Si 2.00 1.19 4.63", "Si 6.99 6.91 4.63", "Si 9.18 5.00 4.63", "Si -0.19 3.10 4.63"]}, "run_times": ["r²SCAN+rVV10 relaxation of the starting surface in our DFT code, with other functionals' single points (96 atoms): 328 s on 16 vCPUs (AMD EPYC).", "r²SCAN+rVV10 relaxations of a gas in our DFT code, with other functionals' single points, 5 runs (2 to 5 atoms): 56 to 321 s each on 8 vCPUs (AMD EPYC, Intel Xeon).", "relaxations with the treatment undone, on the learned potential PET-MAD-S (1.6): 105 s on 16 vCPUs (AMD EPYC 9755).", "HSE06 single points in our DFT code, from r²SCAN+rVV10's states (96 atoms): 635 s on 32 vCPUs (Intel Xeon).", "basin hopping on the learned potentials PET-MAD-XS and PET-MAD-S (1.6), 5 runs (102 atoms): 1,323 to 2,629 s each on 16 vCPUs (AMD EPYC, Intel Xeon).", "random changes to structures, with no calculation, 2 runs: 7 to 8 s each on 4 vCPUs (Intel Xeon).", "relaxations with a learned potential, and not DFT, 4 runs (102 atoms): 2 to 24 s each on one shared H100.", "r²SCAN+rVV10 relaxations of a coverage's candidates in our DFT code, with other functionals' single points (102 atoms): 848 s on 16 vCPUs (AMD EPYC).", "r²SCAN+rVV10 relaxations of the surfaces that products leave behind, in our DFT code, with other functionals' single points (97 atoms): 1,145 s on 16 vCPUs (AMD EPYC).", "HSE06 single points in our DFT code, from r²SCAN+rVV10's states (102 atoms): 43 s on one H100."]}